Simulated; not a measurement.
{"formula": "BaMoO3(SeO3)", "space_group": "P2_1/c", "property": "point defect", "of": {"defect": "V on Mo's site"}, "method": {"name": "HSE06 supercell at one k-point, with the atoms held where r²SCAN left them after a search in PBEsol, and corrected for its size", "program": "VASP 6.6.1, with our DFT code for the band gap and the permittivities, and pydefect 0.10.1 for the correction", "known_error": "Twelve levels of V to Ni in five semiconductors, none an oxide or halide, lay 0.2 eV too near the valence band on average and up to 0.75."}, "notes": ["Charges from +3 to −1 were calculated, in a supercell of 72 atoms whose images lie 10.0 Å apart. There, at one mean-value k-point, away from Γ, VASP relaxed 23 defect structures with PBEsol, and then, with r²SCAN, the best at each charge that the defect held. A relaxation stops, often at its first step in the second functional, once it is predicted to gain under 4 meV more in the first or 8 meV in the second, and that gain is counted. One that runs out of steps may have up to 50 meV left. The size correction (after Kumagai and Oba) uses a static permittivity of 10.4 to 14.5 by axis.", "VASP then ran HSE06 on five of the defect's structures and on the perfect cell, with the atoms held. Those are the states that were stable in r²SCAN or might become so, with any other spin that lay lowest in PBEsol but that neither of the two could hold, and the hybrid hasn't tested any other charge. The valence-band top is the perfect cell's highest level, moved by r²SCAN's step from its k-point to the true top, and the gap of 4.4 eV is HSE06's by our DFT code.", "This V has no valence electron left to give once the defect's charge is −1, so at +1 and +3 the further holes are on the host's atoms. Only the nearest neighbours are listed, so longer bonds may be left out.", "In such a compound of Mo, HSE06's gap may be too wide as well as too narrow, and the levels' depths err with it.", "The remaining notes are on the crystal's structure and ground state.", "In a wide-gap oxide of Ti, V, Nb, Ta, Mo or W, the gap in r²SCAN is typically 0 to 15% below the measured edge of absorption, by our tests."], "caution": "Some of these results are doubtful; see the notes after them.", "values": {"host_band_gap_eV": 4.42, "stable_charges": [3, 1, -1], "transition_levels": [{"charges": "+3/+1", "above_valence_band_eV": 1.24, "below_conduction_band_eV": 3.19}, {"charges": "+1/-1", "above_valence_band_eV": 1.96, "below_conduction_band_eV": 2.47}]}, "structure": {"cell": {"a": 6.274, "b": 10.217, "c": 8.399, "beta": 95.21}, "sites": [["Ba", "4e", 0.2335, 0.1906, 0.0124], ["Mo", "4e", 0.2731, 0.5793, 0.2319], ["Se", "4e", 0.2084, 0.6025, 0.8243], ["O", "4e", 0.0611, 0.0173, 0.2254], ["O", "4e", 0.0834, 0.7388, 0.7409], ["O", "4e", 0.1058, 0.6137, 0.0043], ["O", "4e", 0.3114, 0.088, 0.6982], ["O", "4e", 0.3163, 0.5894, 0.4414], ["O", "4e", 0.4927, 0.153, 0.3258]], "relaxed_in": "r²SCAN", "starting_structure": "a calculated one from the Materials Project"}, "ground_state": {"method": "r²SCAN", "program": "our DFT code", "energy_above_hull_meV_per_atom": 0, "magnetic_order": "none"}, "notes_on_the_results": {"notes": ["As the Fermi level rises through the gap, the defect's charge goes from +3 to +1, then −1. (+3/+1) lies 1.24 eV above the valence-band top and 3.19 eV below the conduction-band bottom. It takes more than one electron at once (negative U), and there the charge +2 lies 1.00 eV higher. (+1/−1) lies 1.96 eV above the valence-band top and 2.47 eV below the conduction-band bottom. It takes more than one electron at once (negative U), and there the charge 0 lies 0.65 eV higher.", "Counting from the valence-band top, the study from r²SCAN's energies, in the same gap, has (+3/+1) at 1.11 eV; (+1/−1) at 1.82 eV.", "At a charge of −1, it has 4 O at 1.70 to 2.11 Å, where Mo had 4 O at 1.75 to 2.13 Å. At a charge of +1, it has 4 O at 1.64 to 1.97 Å, where Mo had 4 O at 1.75 to 2.13 Å (of which 1 O is now 2.43 Å away), and lies 0.3 Å off the site, and one O atom has moved 1.2 Å off its site. At a charge of +3, it has 4 O at 1.64 to 2.06 Å, where Mo had 4 O at 1.75 to 2.13 Å (of which 1 O is now 2.27 Å away), and lies 0.3 Å off the site, and 2 O atoms have moved 1.1 Å off their sites.", "At a charge of +1, HSE06 leaves a force of 1.2 eV/Å, net of any in the perfect cell, on an atom, so that state might gain up to some tenths of an eV by relaxing.", "At a charge of +3 at least one starting structure didn't settle, or rearranged the whole cell, and is left out. Where V has a partly filled d or f shell, its levels are less sure, since its structures and spins come from semilocal functionals, and a hybrid too can misplace such a shell."]}, "run_times": {"this_property": ["Our DFT code, r²SCAN single point (36 atoms, 24 k-points): 34 s on 4 vCPUs (AMD EPYC).", "Our DFT code, HSE06 single point with band energies (36 atoms, 12 k-points, bands at 2 k-points): 4.0 min on 16 vCPUs (AMD EPYC).", "Our DFT code, r²SCAN single point with band energies (36 atoms, 45 k-points, bands at 4 k-points): 14 s on 16 vCPUs (AMD EPYC).", "Our DFT code, r²SCAN DFPT Γ-point phonons, permittivity and Born charges with their ground state (36 atoms, 24 k-points, further k-points of its own for the field's response): 2.3 min on 16 vCPUs (AMD EPYC).", "pydefect, finite-size charge corrections, 28 runs: 2 to 3 s each on 4 vCPUs, summing to 70 s.", "Its runs, timed or not, include those on the perfect crystal, and the semilocal search for the defect's structures."]}}